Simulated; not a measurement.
{"formula": "CuHg2GaSe4", "space_group": "I-4", "property": "effective masses", "method": {"name": "HSE06 with spin–orbit coupling and without phonons, as the bare bands' conductivity masses, averaged over each edge's carriers at 300 K", "program": "dft"}, "notes": ["The remaining notes are on the crystal's structure and ground state.", "r²SCAN+rVV10 puts Cu's and Ag's filled d levels too high, so such a compound's gap is typically 0.6 to 1.1 eV too narrow, and can close."], "caution": "Some of these results are doubtful; see the notes after them.", "values": {"electron_mass_mₑ": 0.056, "electron_mass_in_the_lightest_direction_mₑ": 0.055, "electron_mass_in_the_heaviest_direction_mₑ": 0.057, "electron_density_of_states_mass_mₑ": 0.049, "effective_density_of_conduction_states_at_300_K_per_cm3": 2.7e+17, "hole_mass_mₑ": 0.68, "hole_mass_in_the_lightest_direction_mₑ": 0.66, "hole_mass_in_the_heaviest_direction_mₑ": 0.68, "hole_density_of_states_mass_mₑ": 0.95, "effective_density_of_valence_states_at_300_K_per_cm3": 2.3e+19}, "structure": {"cell": {"a": 5.9, "c": 11.474}, "sites": [["Cu", "2a", 0, 0, 0], ["Hg", "2b", 0, 0, 0.5], ["Hg", "2c", 0, 0.5, 0.25], ["Ga", "2d", 0, 0.5, 0.75], ["Se", "8g", 0.2115, 0.2487, 0.8768]], "relaxed_in": "r²SCAN+rVV10", "starting_structure": "a calculated one from the Alexandria database"}, "ground_state": {"method": "r²SCAN+rVV10", "program": "dft", "energy_above_hull_meV_per_atom": 10, "magnetic_order": "none"}, "notes_on_the_results": {"notes": ["Electrons at 300 K, from the DFT code's levels in HSE06, with spin–orbit coupling. The sums are on a k-mesh of 201,840 points, calculated only where there are carriers. HSE06's levels were found at 67 distinct points, and give a gap of 0.40 eV. The electrons lie in one valley at Γ.", "Over all their valleys, the conductivity mass is 0.055 mₑ in the ab plane and 0.057 along c, with a harmonic mean of 0.056. The density-of-states mass is 0.049 mₑ, and so the complexity factor is 0.8, which is that mass over the conductivity mass's harmonic mean in all three directions, both unrounded, to the power 3/2. Among the calculated states within 0.1 eV of the edge, the next band lies at least 2.31 eV higher at the same wavevector.", "By our limits, HSE06 was made self-consistent on a thinned k-mesh here. In our tests such a mesh left light masses up to 7% off where the direct gap was under 0.8 eV.", "The least direct gap is only 0.40 eV. Light masses often go nearly as that gap, and then share HSE06's error in it. Their mean at 300 K can be well above the mass at the edge itself.", "Holes at 300 K, from the DFT code's levels in HSE06, with spin–orbit coupling. The sums are on a k-mesh of 101,568 points, calculated only where there are carriers. HSE06's levels were found at 1,181 distinct points, and give a gap of 0.40 eV. The holes lie in one valley at Γ.", "Over all their valleys, the conductivity mass is 0.68 mₑ in the ab plane and 0.66 along c, with a harmonic mean of 0.68. The density-of-states mass is 0.95 mₑ, and so the complexity factor is 1.7, which is that mass over the conductivity mass's harmonic mean in all three directions, both unrounded, to the power 3/2. Somewhere among the calculated states within 0.1 eV of the edge, the band meets the next."], "on_the_method": {"known_error": "We have no test on so narrow a gap, and in our tests on 15 crystals without moments and with gaps over 1 eV, HSE06's electron masses were typically 10% from the measured ones, while holes' are less sure."}}, "run_times": {"this_property": ["HSE06 single point with band energies, 2 runs (8 atoms, 75 k-points): 32 s (bands at 1 k-point) and 38 s (bands at 3 k-points) on 16 vCPUs (AMD EPYC).", "HSE06 single point (8 atoms, 75 k-points): 44 s on 16 vCPUs (AMD EPYC).", "r²SCAN single point with band energies, 2 runs (8 atoms, 32 k-points, bands at 47 k-points): 24 to 25 s each on 4 vCPUs (AMD EPYC).", "HSE06+SOC single point with band energies, 134 runs (8 atoms, 32 k-points): from 2.4 min (bands at 9 k-points) to 11 min (bands at 10 k-points) on 16 vCPUs (AMD EPYC), summing to 12 h.", "Together these used 193 vCPU-hours."]}}